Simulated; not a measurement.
{"material": "amorphous Si₆₇N₃₃ at 2.723 g/cm³", "family": "covalent amorphous films", "design": {"base": "Si", "second": "N", "second_percent": 33, "third": null, "third_percent": 0, "fourth": null, "fourth_percent": 0, "packing": 103}, "nominal_atomic_percent": {"N": 33.0, "Si": 67.0}, "method": "One cell of this glass, which learned potentials quenched from the melt and DFT then relaxed. One cell's values scatter about the glass's. Springs hindered gas molecules from forming while it was hot, and where there is Si they also hinder any O from bonding to C or H. The density is an input. So fast a quench leaves far more dangling bonds than a real film has, and the composition may really crystallise or unmix. VASP then calculated the cells in r²SCAN+rVV10 at one k-point, without spin. A cell counts as relaxed if no force is over 0.15 eV/Å. A learned potential proposes how the ions follow a strain or a field, and directions in which it slides are pinned. That can leave one cell's modulus a fifth too high. The moduli are Voigt's averages, an upper bound. Neighbours are counted within 0.4 Å of the sum of their covalent radii but not across four-membered rings, and their means are over the atoms other than hydrogen. The mean bond length averages each kind of bond's median, and leaves out bonds to hydrogen. The formation energy is from the elements' crystals and molecules, whose runs had their own cutoff and k-meshes, with no correction. The electrons' responses are plain r²SCAN's. The spectrum is of independent electrons on a finer mesh, with the empty bands raised by HSE06's shift. The index is at 633 nm, from ε∞ in a finite field, with that spectrum's dispersion. A defect's absorption can pull a cell's index below √ε∞.", "check_against_measurements": {"summary": "Against measurements on deposited films, at their measured densities, this method's mean error, and its root-mean-square error in a change, were: Young's modulus 15% high and 31% (9 cases, and 4 with no value); index 31% high and 76% (10 cases, and 7 with no value); dielectric constant κ 4% low and 23% (13 cases, and 1 with no value). Over amorphous materials of all sorts, they were 1% high and 2% for 50 bond lengths, and 1% high and 13% for 53 coordination numbers. The index did no better than predicting no change. No formation energy or thermal conductivity was compared.", "properties": {"Young's modulus": {"bar": "missed, with an error in a change of 31%, against a bar of 22% and 143% for predicting no change", "least_change_taken_as_resolved": "37%"}, "dielectric constant κ": {"bar": "missed, with an error in a change of 23%, against a bar of 15% and 40% for predicting no change", "least_change_taken_as_resolved": "27%"}, "mean bond length": {"bar": "missed, with an error in a change of 2.7% among films, against a bar of 2% and 22% for predicting no change", "least_change_taken_as_resolved": "4%"}, "mean coordination number": {"bar": "missed, with an error in a change of 13% (15% among films), against a bar of 10% and 69% for predicting no change", "least_change_taken_as_resolved": "17%"}}, "failed": {"refractive index": "an error in a change of 76%, against a bar of 3.5% and 18% for predicting no change"}}, "atoms_in_the_cell": {"N": 32, "Si": 65}, "density_g_per_cm3": 2.723, "youngs_modulus_gpa": 162.884, "mean_coordination": 3.67, "mean_bond_length_angstrom": 2.021, "formation_energy_ev_per_atom": -0.431, "pressure_gpa": 2.66, "bulk_modulus_gpa": 116.11, "shear_modulus_gpa": 64.32, "failures": [], "structure_from_the_learned_potential": {"cubic_cell_side_angstrom": 11.151, "positions_angstrom": {"N": [[2.583, 6.982, 1.001], [10.957, 6.31, 1.68], [11.133, 6.877, 9.739], [4.094, 4.859, 0.163], [9.71, 4.722, 10.513], [1.547, 9.13, 10.876], [10.55, 3.285, 5.834], [10.1, 8.623, 0.611], [4.108, 7.465, 7.279], [2.14, 3.305, 5.276], [5.384, 2.4, 10.876], [2.801, 2.744, 9.999], [0.743, 0.799, 5.341], [2.231, 5.368, 3.018], [1.371, 2.203, 7.659], [1.074, 4.528, 8.906], [3.721, 5.542, 5.345], [2.581, 7.657, 4.758], [1.007, 8.578, 2.539], [6.932, 4.919, 11.007], [2.704, 6.737, 9.418], [4.489, 1.2, 8.497], [3.724, 3.753, 7.558], [5.883, 3.609, 2.158], [4.801, 7.619, 10.269], [3.4, 0.122, 10.858], [1.251, 4.463, 0.449], [3.298, 9.633, 8.692], [1.384, 6.502, 7.014], [10.947, 2.337, 10.048], [8.129, 2.366, 10.856], [0.959, 11.037, 9.046]], "Si": [[5.092, 2.599, 7.608], [2.835, 2.422, 2.216], [7.248, 6.232, 4.041], [1.261, 6.212, 8.74], [6.151, 8.386, 11.082], [8.958, 2.852, 6.468], [3.639, 3.91, 5.834], [9.075, 10.823, 9.871], [5.575, 4.028, 0.484], [0.042, 8.465, 10.413], [5.353, 7.483, 3.23], [5.203, 2.066, 5.248], [10.346, 1.437, 2.074], [5.485, 9.163, 4.845], [7.486, 2.349, 4.762], [9.691, 1.558, 10.988], [1.439, 5.802, 1.549], [3.764, 7.972, 8.87], [8.566, 0.662, 3.477], [4.114, 11.069, 5.414], [9.481, 6.305, 9.592], [8.049, 3.921, 10.123], [2.31, 3.373, 8.478], [7.674, 9.858, 4.407], [8.862, 9.81, 0.891], [9.416, 0.833, 7.456], [5.077, 2.154, 2.824], [9.58, 8.704, 7.262], [1.471, 8.841, 4.202], [0.895, 2.384, 6.037], [6.588, 0.411, 2.164], [9.567, 5.425, 1.157], [9.465, 3.647, 2.599], [1.692, 3.834, 3.665], [2.279, 10.336, 9.898], [7.083, 5.945, 6.462], [0.189, 3.994, 10.283], [4.039, 1.559, 10.126], [7.708, 6.543, 0.108], [1.99, 11.102, 4.443], [5.539, 9.466, 1.873], [7.27, 3.922, 7.814], [1.575, 0.55, 2.28], [8.056, 10.307, 6.643], [6.746, 1.323, 11.149], [9.183, 6.38, 7.32], [4.282, 10.766, 7.746], [2.787, 3.669, 0.294], [5.729, 7.828, 6.791], [6.304, 9.746, 7.9], [0.258, 1.377, 8.655], [10.332, 0.046, 5.325], [8.878, 7.973, 3.715], [11.091, 6.375, 5.948], [2.914, 6.824, 6.244], [3.616, 6.469, 10.868], [10.716, 4.41, 4.468], [2.19, 8.649, 1.237], [10.811, 9.87, 8.779], [10.602, 7.937, 2.111], [7.257, 4.029, 3.168], [6.865, 10.353, 10.019], [10.558, 8.608, 5.204], [3.35, 6.371, 3.842], [3.467, 10.556, 1.36]]}}, "structure_relaxed_by_dft": {"cubic_cell_side_angstrom": 11.151, "positions_angstrom": {"N": [[2.629, 6.968, 1.012], [11.001, 6.258, 1.667], [11.141, 6.866, 9.747], [4.072, 4.835, 0.136], [9.705, 4.7, 10.497], [1.606, 9.086, 10.903], [10.525, 3.311, 5.802], [10.179, 8.571, 0.717], [4.123, 7.435, 7.298], [2.106, 3.326, 5.264], [5.363, 2.42, 10.838], [2.781, 2.704, 9.992], [0.749, 0.829, 5.273], [2.281, 5.34, 3.007], [1.329, 2.188, 7.647], [1.074, 4.512, 8.906], [3.753, 5.515, 5.34], [2.611, 7.638, 4.772], [1.083, 8.501, 2.591], [6.921, 4.936, 10.984], [2.702, 6.735, 9.42], [4.47, 1.191, 8.473], [3.707, 3.719, 7.545], [5.833, 3.601, 2.138], [4.795, 7.625, 10.262], [3.439, 0.09, 10.856], [1.262, 4.432, 0.446], [3.259, 9.638, 8.663], [1.413, 6.481, 7.019], [10.9, 2.333, 10.03], [8.085, 2.374, 10.821], [0.913, 11.025, 9.123]], "Si": [[5.097, 2.594, 7.61], [2.741, 2.331, 2.236], [7.288, 6.242, 4.066], [1.266, 6.194, 8.74], [6.173, 8.399, 11.025], [8.925, 2.847, 6.397], [3.627, 3.882, 5.816], [9.036, 10.718, 10.197], [5.563, 4.033, 0.458], [0.075, 8.441, 10.479], [5.378, 7.491, 3.261], [5.194, 2.063, 5.257], [10.336, 1.613, 2.135], [5.488, 9.174, 4.881], [7.468, 2.292, 4.688], [9.658, 1.6, 11.036], [1.484, 5.779, 1.541], [3.755, 7.98, 8.869], [8.534, 0.615, 3.345], [4.065, 11.086, 5.362], [9.497, 6.294, 9.556], [8.024, 3.927, 10.093], [2.292, 3.344, 8.473], [7.658, 9.905, 4.445], [9.087, 9.843, 1.205], [9.452, 0.86, 7.357], [5.002, 2.136, 2.764], [9.617, 8.802, 7.276], [1.53, 8.863, 4.234], [0.869, 2.39, 6.017], [6.51, 0.39, 2.128], [9.576, 5.433, 1.126], [9.387, 3.751, 2.625], [1.652, 3.831, 3.64], [2.28, 10.319, 9.921], [7.124, 5.988, 6.482], [0.19, 3.978, 10.282], [4.034, 1.534, 10.111], [7.727, 6.555, 0.062], [1.986, 0.018, 4.315], [5.589, 9.361, 1.84], [7.285, 3.918, 7.788], [1.429, 0.479, 2.097], [8.037, 10.365, 6.674], [6.698, 1.324, 11.119], [9.232, 6.473, 7.305], [4.23, 10.769, 7.699], [2.784, 3.62, 0.298], [5.74, 7.839, 6.832], [6.266, 9.791, 7.88], [0.231, 1.358, 8.661], [10.341, 0.071, 5.276], [8.912, 8.023, 3.737], [11.139, 6.423, 5.92], [2.944, 6.793, 6.251], [3.622, 6.459, 10.857], [10.688, 4.465, 4.466], [2.261, 8.645, 1.282], [10.717, 9.91, 8.932], [10.679, 7.857, 2.194], [7.188, 4.047, 3.178], [6.814, 10.393, 9.972], [10.607, 8.679, 5.226], [3.389, 6.357, 3.838], [3.541, 10.606, 1.403]]}}, "run_times": ["melt and quenches on learned NEPs in LAMMPS, and an anneal on PET-MAD-S 1.6, 6 runs (97 to 103 atoms): 3,458 to 4,536 s each on 4 vCPUs (AMD EPYC).", "r²SCAN+rVV10 relaxation in VASP, 6 runs (97 to 103 atoms): 378 to 1,241 s each on 16 vCPUs (AMD EPYC).", "r²SCAN response to a field in VASP, 3 runs (97 to 103 atoms): 1,453 to 2,128 s each on 16 vCPUs (AMD EPYC).", "r²SCAN+rVV10 force constants in VASP, 3 runs (97 to 103 atoms): 465 to 525 s each on 16 vCPUs (AMD EPYC).", "r²SCAN+rVV10 elastic constants in VASP, 6 runs (97 to 103 atoms): 681 to 1,042 s each on 16 vCPUs (AMD EPYC, Intel Xeon).", "HSE06 levels in VASP, 4 runs (97 to 103 atoms): 105 to 148 s each on 16 vCPUs (AMD EPYC).", "r²SCAN optical spectrum in VASP, 4 runs (97 to 103 atoms): 342 to 521 s each on 16 vCPUs (AMD EPYC, Intel Xeon).", "r²SCAN response to a field in VASP (again, by damped steps, as the Born charges had missed their sum rule) (103 atoms): 6,557 s on 16 vCPUs (AMD EPYC).", "r²SCAN response to a field in VASP, with no result: 5,008 s on 16 vCPUs (AMD EPYC)."]}